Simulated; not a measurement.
{"material": "amorphous Zr₈₇Sc₁₃ oxynitride with 49% N", "nominal_atomic_percent": {"N": 29.82, "O": 31.03, "Sc": 5.09, "Zr": 34.06}, "how_its_cells_were_made": "The learned potential PET-MAD-S 1.6 cooled 6 melts of about 97 atoms (starting temperature 3900 to 4300 K) at 85 to 270 K/ps, with its pressure corrected to DFT's, to 45% of their starting temperature, and then to 300 K in a few ps. VASP, in r²SCAN+rVV10 without spin, then relaxed each glass's atoms and volume at 0 K. Springs kept the hot anions from pairing. So fast a quench leaves more disorder than a real glass has, and the composition may really crystallise or unmix.", "remarks": ["Some of these results are doubtful; see the notes after them."], "cell": "Number 5 of 5. One cell's values scatter about the glass's.", "atoms_in_the_cell": {"N": 29, "O": 30, "Sc": 5, "Zr": 33}, "structure": {"method": "A learned potential's quench, last relaxed in r²SCAN+rVV10 by our DFT code.", "cubic_cell_side_angstrom": 10.91, "positions_angstrom": {"N": [[2.17, 0.07, 2.96], [4.05, 9.46, 9.06], [8.41, 7.3, 10.76], [0.11, 7.29, 1.71], [4.81, 1.7, 4.99], [8.53, 5.4, 2.43], [9.6, 2.5, 8.28], [5.42, 10.01, 3.06], [9.51, 10.36, 9.78], [0.38, 1.63, 10.56], [4.57, 1.5, 7.64], [7.79, 10.15, 5.27], [10.74, 9.31, 3.99], [5.01, 9.79, 6.0], [10.3, 1.28, 2.69], [5.07, 4.51, 2.45], [0.7, 7.86, 9.83], [5.43, 7.37, 1.32], [2.77, 6.8, 3.15], [7.27, 8.71, 8.14], [4.28, 4.39, 6.89], [7.2, 4.17, 4.59], [3.53, 1.19, 10.75], [3.47, 7.3, 7.42], [10.77, 4.76, 10.53], [8.42, 10.05, 1.76], [5.55, 6.82, 5.11], [2.06, 0.9, 5.49], [7.56, 1.61, 3.08]], "O": [[5.07, 1.84, 1.97], [1.84, 2.3, 8.1], [3.33, 6.96, 10.5], [9.24, 7.6, 5.42], [1.91, 5.25, 8.96], [5.85, 6.35, 8.21], [9.23, 3.08, 1.04], [2.6, 9.02, 4.7], [10.23, 10.62, 6.82], [2.12, 2.33, 1.85], [7.52, 1.22, 10.8], [7.6, 7.74, 3.26], [2.67, 9.32, 1.02], [2.22, 4.76, 1.26], [0.92, 8.27, 6.81], [4.35, 4.33, 10.35], [8.08, 5.42, 7.02], [10.69, 4.67, 7.14], [7.07, 2.97, 7.12], [7.28, 0.67, 8.16], [0.23, 10.11, 1.09], [0.16, 3.78, 2.94], [7.74, 4.62, 9.75], [6.17, 9.73, 0.19], [1.83, 5.96, 5.58], [1.57, 10.45, 8.33], [2.33, 3.47, 4.5], [10.57, 5.75, 4.45], [9.58, 7.37, 7.92], [9.85, 2.63, 5.01]], "Sc": [[7.64, 2.6, 9.06], [0.48, 3.31, 1.03], [0.97, 10.01, 5.71], [5.83, 2.84, 3.59], [6.62, 5.74, 3.31]], "Zr": [[10.78, 6.56, 6.38], [10.71, 0.68, 8.63], [3.28, 0.65, 8.84], [7.88, 6.65, 8.71], [10.22, 8.62, 0.09], [8.95, 3.22, 3.22], [8.88, 9.12, 6.74], [8.88, 5.11, 0.42], [3.94, 5.42, 8.61], [1.89, 0.45, 0.95], [6.47, 0.43, 1.79], [3.98, 5.97, 1.63], [1.52, 5.14, 3.71], [6.17, 5.05, 6.29], [6.04, 0.84, 6.46], [3.31, 2.56, 6.26], [3.41, 7.17, 5.26], [7.49, 10.28, 9.56], [6.31, 8.92, 4.52], [9.61, 7.08, 3.34], [9.13, 10.7, 3.59], [7.23, 8.23, 1.29], [8.98, 3.56, 6.52], [5.18, 8.47, 7.61], [4.29, 8.75, 0.15], [3.86, 3.0, 0.87], [1.48, 8.83, 2.78], [2.1, 8.45, 8.5], [1.3, 6.21, 10.84], [3.75, 10.83, 4.32], [0.51, 3.71, 8.76], [1.15, 1.83, 3.79], [9.53, 0.93, 0.73]]}}, "density": {"method": "The volume that VASP's r²SCAN+rVV10 gave after the learned potential's quench.", "known_error": "It was 4% from the measured density (root mean square) in 45 oxide glasses and dense films.", "g_per_cm3": 5.27}, "thermal_conductivity": {"method": "Calculated by the harmonic theory of Allen and Feldman, in r²SCAN+rVV10 without spin, by our plane-wave PAW DFT code. That relaxed the cell's atoms again at its volume, to 0.003 eV/Å, and found its force constants by perturbation theory, at 500 eV and Γ. They were interpolated to 4×4×4 wavevectors, with the long-ranged forces of the Born charges. A mode's diffusivity sums its couplings to the others by the heat flux, and we gave that sum's delta function a Gaussian's standard deviation of 1.2 meV, which is four spacings of the lower half of the modes. The modes have Bose–Einstein statistics, and the structure is frozen at every temperature. Anharmonicity, the long free paths of sound waves, any electrons' heat and a film's interfaces are left out.", "known_error": "It usually reads low, and it failed its check on films. For about 55 bulk oxide glasses at room temperature, it gave a median 0.8 of the measured value, and 0.65 to 1.1 for eight in ten. About a quarter of those were measured as diffusivities, which we multiplied by our own heat capacities. For 19 oxide and nitride films the median was 0.8 too, but that range was 0.5 to 1.6, and it predicted the changes between one laboratory's films no better than assuming none. In–Zn and In–Ga–Zn oxides read 0.45 to 0.75, and no oxide of Hf or Zr could be checked. Other temperatures are nearly unchecked, and the cold values can be much lower still, as Si₃N₄'s was at 100 K.", "at_300_k_w_per_m_k": 0.985, "along_x_y_and_z_at_300_k_w_per_m_k": [0.962, 1.02, 0.974], "by_temperature_w_per_m_k": {"100 K": 0.49, "150 K": 0.686, "200 K": 0.824, "250 K": 0.919, "300 K": 0.985, "400 K": 1.07, "500 K": 1.11, "600 K": 1.14}}, "dielectric_response": {"method": "Perturbation theory in r²SCAN+rVV10 by our DFT code, on a shifted 2×2×2 mesh, with the ions' part from the harmonic modes at Γ. One soft mode can dominate that part in a cell.", "known_error": "These weren't themselves checked against measurements. In 356 oxide cells both constants were a median 2% above those of a method in VASP, whose static constant erred by about 25% against measured oxides. That one was 1.6 to 1.8 times too high for five of nine films with much La or Zr, and only 0.4 to 0.6 of the four highest measured constants, those of Nb₂O₅, SrTa₂O₆, LaLuO₃ and a bismuth borate.", "electronic_dielectric_constant": 6.34, "static_dielectric_constant": 30.1, "mean_born_charges_e": {"N": -3.49, "O": -2.78, "Sc": 3.59, "Zr": 5.05}}, "notes_on_the_results": {"remarks": ["3 of the 6 melts showed Bragg peaks at first, and ended amorphous only when cooled again, faster.", "1 of the 6 melts ended with crystallites or stacked layers, and is left out."]}, "run_times": ["r²SCAN+rVV10 relaxation, perturbation theory with a field and Allen–Feldman sums in our DFT code (97 atoms): 542 s on 16 vCPUs (AMD EPYC)."]}